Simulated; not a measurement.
{"material": "amorphous SiO₂/largely crystalline HfO₂ with an oxide layer of 75% V and 25% W", "family": "dipole layers between amorphous silica and largely crystalline hafnia", "design": {"dopant": "W", "codopant": "V", "share": 75}, "added_cations_1e14_per_cm2": {"V": 5.44, "W": 1.81}, "method": "Learned potentials made this structure. NEP89 quenched the two films, and PET-MAD relaxed them, and then, with every mass set to 25 u, melted the middle of the stack at 5000 K, held it at 3200 K for 4.5 ps, cooled it to 1400 K in 9 ps and then to 100 K, and relaxed it. r²SCAN at 500 eV (PAW, Γ point, dipole correction) then relaxed it for up to 12 steps, towards 0.12 eV/Å. Atoms tagged 0 stayed where the potentials put them, and those tagged 2 moved as one body. The undoped stacks' and crystalline oxides' values were calculated beforehand in the DFT code, with the same PAW files. A threshold shift is the vacuum step of a blank, which is the same stack with a layer of HfO₂, less this stack's.", "check_against_measurements": "This method missed its check: for six elements, differences between mean shifts were 0.32 V off, where 0.25 was allowed and predicting no change gives 0.44. That supports a large change's direction, and not its size. The other quantities are unchecked. No measured shift was compared for V. No measured shift was compared for W.", "limits": "There is no silicon channel, gate metal or fixed charge, and the layer was put at the interface by hand. The potentials have no explicit long-range electrostatics. PET-MAD's energies favour large dipoles more than r²SCAN's do, so it probably exaggerates differences between layers. The slab's free faces can set its gap. The melt's height is fixed by an assumed volume for each oxide, which the added thickness mostly repeats.", "note": "This is one small glass. Its step scatters from glass to glass by 0.6 to 1.2 V, depending on the layer, so only the mean of many is a prediction. A state's shares are as the DFT code divides it among the atoms, and another division would give other shares.", "zero_of_the_shifts": "The blank only adds HfO₂ to HfO₂, which should shift nothing, yet its vacuum step lies 0.26 ± 0.05 V from that of the stack with no layer, for an unknown cause. So the zero of these shifts is unsure by about that much, and those from the blank were mostly more negative than the measured ones. This layer's mean shift is negative from the blank and positive from the stack with no layer, so the calculation doesn't show which way it moves a threshold.", "threshold_shift_of_all_cells_V": {"mean": -0.19, "standard_error": 0.072, "cells": 119, "mean_from_the_stack_with_no_layer": 0.081}, "r2SCAN": {"vacuum_step_hafnia_less_silica_eV": -0.619, "slab_gap_eV": 2.18, "highest_filled_state_shares": {"O": 0.95, "Si": 0.0, "Hf": 0.04, "W": 0.0, "V": 0.0}, "lowest_empty_state_shares": {"O": 0.25, "Si": 0.0, "Hf": 0.02, "W": 0.0, "V": 0.72}, "threshold_shift_V": 0.072, "largest_force_left_eV_per_angstrom": 0.097, "dopants": {"V": {"effective_coordination_number": 3.7, "oxygen_bond_angstrom": 1.715, "share_of_its_oxygens_on_Si": 0.14, "share_of_its_oxygens_on_Hf": 0.59}, "W": {"effective_coordination_number": 4.19, "oxygen_bond_angstrom": 1.824, "share_of_its_oxygens_on_Si": 0.11, "share_of_its_oxygens_on_Hf": 0.67}}, "Si_O_Si_bridges": 46, "oxygens_on_one_Si": 4, "O_O_bonds": 0}, "structure_from_the_learned_potentials": {"cell_angstrom": [10.5, 10.5, 30.0], "elements": "O O Si Si O O O O O Si O O O Si Si Si O O Si O Si O O Si O Si O Si O O O O O O O Si Si O Si O Si Si Si O O O Si Si O Si O O O O Si O O Si O O O O O O Si O O O O O Si O Hf O O O O Hf Hf Hf O O O O O Hf O Hf O Hf O O O O Hf Hf O O Hf O O O Hf Hf Hf O O O O Hf O O Hf O O Hf Hf O O O O O O O O Hf O Hf O O O O Hf O O O Hf Hf O Hf O O Hf O O W O O O O V W V O O O O O V V V O O O O V O O O O O O O", "tags": "01011100010100111110101100111011011000000010000101000001101110110101001122121222111121212111222212121112122211222112112212211112111212212221121211111111111111111111111111111", "positions_angstrom": [[4.548, 9.423, 6.18], [9.826, 3.439, 9.283], [1.286, 8.733, 8.789], [0.613, 2.522, 9.7], [1.914, 2.575, 15.062], [3.24, 0.692, 10.225], [8.358, 1.677, 8.35], [8.595, 7.397, 7.644], [8.01, 4.345, 7.455], [4.191, 6.336, 10.186], [7.079, 8.586, 5.691], [0.627, 1.338, 10.814], [4.397, 6.359, 8.567], [4.321, 5.8, 7.07], [5.309, 8.223, 12.096], [3.563, 0.115, 13.357], [8.886, 8.781, 9.936], [7.774, 5.213, 12.115], [9.064, 6.016, 11.511], [0.946, 1.65, 8.332], [9.349, 7.446, 9.067], [2.76, 8.645, 8.102], [5.871, 1.143, 9.539], [5.288, 2.559, 12.331], [8.089, 6.135, 5.464], [7.242, 4.876, 6.111], [6.711, 8.829, 11.533], [4.346, 1.716, 9.665], [4.505, 9.33, 12.971], [6.336, 0.711, 5.208], [4.39, 7.831, 10.808], [2.735, 5.841, 10.768], [6.229, 2.314, 7.248], [5.699, 6.824, 12.893], [2.035, 4.504, 12.999], [0.662, 1.818, 6.722], [0.393, 9.435, 6.114], [3.767, 2.085, 8.182], [6.037, 2.273, 5.65], [2.039, 2.406, 6.146], [8.977, 3.139, 7.919], [6.831, 1.205, 8.248], [1.846, 0.26, 10.944], [0.237, 0.528, 5.815], [6.647, 10.227, 7.627], [4.456, 2.57, 5.509], [3.451, 2.866, 6.765], [8.339, 8.828, 11.483], [1.895, 8.942, 5.673], [1.605, 4.865, 11.447], [9.952, 2.892, 6.637], [6.951, 3.549, 5.139], [3.434, 4.455, 7.047], [9.718, 8.455, 5.521], [8.378, 7.651, 6.056], [4.623, 2.801, 10.852], [1.606, 3.619, 10.382], [3.227, 8.516, 6.528], [6.69, 10.141, 14.323], [0.066, 5.409, 11.668], [2.195, 0.012, 12.483], [3.613, 6.975, 6.2], [6.744, 1.769, 12.435], [5.446, 5.448, 10.732], [6.135, 9.835, 6.13], [8.809, 6.18, 9.914], [0.512, 7.299, 8.966], [4.295, 1.551, 13.103], [0.296, 9.447, 7.728], [5.799, 5.492, 6.504], [6.142, 5.392, 12.206], [1.363, 9.4, 10.234], [1.532, 0.068, 23.332], [5.367, 8.823, 22.853], [9.248, 6.815, 21.096], [0.163, 0.072, 24.805], [1.226, 8.757, 19.377], [9.369, 1.818, 24.432], [1.531, 7.068, 23.331], [9.369, 8.817, 24.435], [6.581, 3.561, 21.156], [8.89, 1.677, 19.077], [7.592, 0.346, 17.228], [0.492, 9.96, 15.186], [5.412, 7.071, 24.811], [6.749, 6.984, 17.994], [8.224, 0.068, 24.86], [5.421, 5.487, 20.706], [2.644, 1.818, 23.048], [2.635, 3.434, 19.454], [3.925, 0.077, 21.033], [6.312, 1.745, 19.26], [0.164, 7.071, 24.805], [8.223, 3.569, 24.859], [4.116, 8.817, 24.436], [6.78, 7.069, 23.337], [8.514, 1.429, 14.623], [0.116, 5.324, 22.848], [2.467, 10.488, 19.504], [7.892, 1.819, 23.048], [3.908, 7.007, 21.026], [9.206, 0.06, 20.949], [7.699, 3.436, 19.41], [1.531, 3.569, 23.331], [5.125, 8.754, 20.726], [8.223, 7.068, 24.861], [5.412, 0.07, 24.809], [7.892, 5.32, 23.048], [1.285, 1.856, 19.318], [5.052, 1.73, 20.814], [7.894, 8.818, 23.049], [5.412, 3.57, 24.811], [4.116, 5.318, 24.437], [7.093, 5.359, 19.277], [4.107, 3.645, 20.756], [4.116, 1.817, 24.438], [7.767, 10.345, 19.421], [3.714, 8.879, 19.241], [0.117, 8.823, 22.848], [5.366, 5.323, 22.854], [8.923, 8.768, 19.199], [0.163, 3.57, 24.803], [2.971, 3.569, 24.859], [6.441, 7.12, 21.264], [1.201, 0.11, 21.172], [10.345, 1.766, 20.684], [1.266, 6.845, 21.142], [6.781, 0.068, 23.337], [6.499, 10.498, 21.133], [1.299, 3.811, 21.087], [3.83, 1.676, 19.027], [2.972, 0.068, 24.86], [2.606, 7.188, 19.465], [0.116, 1.823, 22.846], [2.645, 8.819, 23.045], [8.623, 3.856, 15.491], [9.368, 5.318, 24.433], [6.78, 3.569, 23.337], [5.365, 1.824, 22.853], [8.666, 2.071, 16.708], [0.083, 1.689, 16.553], [2.97, 7.068, 24.858], [10.217, 8.747, 20.686], [2.644, 5.319, 23.046], [9.319, 3.781, 20.71], [1.501, 0.642, 15.873], [4.225, 3.818, 17.784], [3.02, 7.118, 17.198], [7.348, 8.271, 16.447], [6.906, 3.134, 17.443], [7.702, 0.649, 13.411], [10.334, 5.434, 20.765], [9.453, 4.86, 16.522], [5.114, 9.506, 16.63], [5.49, 6.214, 16.538], [8.734, 10.179, 12.331], [4.861, 6.331, 18.848], [5.547, 4.053, 12.935], [6.601, 9.725, 16.154], [3.969, 5.781, 17.178], [1.926, 4.232, 14.786], [0.12, 5.695, 19.087], [3.23, 4.912, 15.599], [2.1, 0.044, 17.427], [3.069, 0.172, 14.878], [5.249, 2.419, 17.701], [0.573, 4.974, 15.608], [2.561, 5.267, 18.751], [5.034, 1.635, 16.345], [8.499, 6.141, 16.989], [9.362, 3.778, 17.861], [8.987, 7.508, 12.185], [6.374, 8.745, 19.08]]}, "structure_after_r2SCAN": {"cell_angstrom": [10.5, 10.5, 30.0], "elements": "O O Si Si O O O O O Si O O O Si Si Si O O Si O Si O O Si O Si O Si O O O O O O O Si Si O Si O Si Si Si O O O Si Si O Si O O O O Si O O Si O O O O O O Si O O O O O Si O Hf O O O O Hf Hf Hf O O O O O Hf O Hf O Hf O O O O Hf Hf O O Hf O O O Hf Hf Hf O O O O Hf O O Hf O O Hf Hf O O O O O O O O Hf O Hf O O O O Hf O O O Hf Hf O Hf O O Hf O O W O O O O V W V O O O O O V V V O O O O V O O O O O O O", "tags": "01011100010100111110101100111011011000000010000101000001101110110101001122121222111121212111222212121112122211222112112212211112111212212221121211111111111111111111111111111", "positions_angstrom": [[4.548, 9.423, 6.18], [9.825, 3.426, 9.287], [1.286, 8.733, 8.789], [0.636, 2.533, 9.68], [2.12, 2.454, 14.898], [3.275, 0.694, 10.208], [8.358, 1.677, 8.35], [8.595, 7.397, 7.644], [8.01, 4.345, 7.455], [4.277, 6.325, 10.178], [7.079, 8.586, 5.691], [0.696, 1.388, 10.834], [4.397, 6.359, 8.567], [4.321, 5.8, 7.07], [5.432, 8.198, 12.043], [3.721, 0.104, 13.255], [8.934, 8.771, 9.875], [7.876, 5.202, 12.102], [9.165, 5.994, 11.489], [0.946, 1.65, 8.332], [9.364, 7.419, 9.049], [2.76, 8.645, 8.102], [5.874, 1.129, 9.534], [5.401, 2.575, 12.232], [8.089, 6.135, 5.464], [7.242, 4.876, 6.111], [6.837, 8.79, 11.496], [4.363, 1.729, 9.65], [4.636, 9.32, 12.877], [6.336, 0.711, 5.208], [4.501, 7.82, 10.768], [2.817, 5.852, 10.741], [6.229, 2.314, 7.248], [5.8, 6.812, 12.86], [2.187, 4.348, 12.828], [0.662, 1.818, 6.722], [0.393, 9.435, 6.114], [3.767, 2.085, 8.182], [6.037, 2.273, 5.65], [2.039, 2.406, 6.146], [8.977, 3.139, 7.919], [6.831, 1.205, 8.248], [1.89, 0.276, 10.937], [0.237, 0.528, 5.815], [6.647, 10.227, 7.627], [4.456, 2.57, 5.509], [3.451, 2.866, 6.765], [8.452, 8.802, 11.428], [1.895, 8.942, 5.673], [1.696, 4.839, 11.35], [9.952, 2.892, 6.637], [6.951, 3.549, 5.139], [3.434, 4.455, 7.047], [9.718, 8.455, 5.521], [8.378, 7.651, 6.056], [4.667, 2.853, 10.789], [1.674, 3.649, 10.232], [3.227, 8.516, 6.528], [6.858, 10.169, 14.111], [0.165, 5.377, 11.628], [2.297, 0.019, 12.462], [3.613, 6.975, 6.2], [6.878, 1.82, 12.254], [5.552, 5.451, 10.701], [6.135, 9.835, 6.13], [8.851, 6.151, 9.902], [0.512, 7.299, 8.966], [4.444, 1.531, 12.984], [0.296, 9.447, 7.728], [5.799, 5.492, 6.504], [6.247, 5.385, 12.179], [1.372, 9.427, 10.224], [1.937, -0.041, 23.031], [5.772, 8.713, 22.552], [9.67, 6.778, 20.808], [0.568, -0.038, 24.504], [1.67, 8.604, 19.172], [9.774, 1.708, 24.132], [1.936, 6.959, 23.03], [9.774, 8.707, 24.134], [6.965, 3.46, 20.876], [9.26, 1.623, 18.789], [7.919, 0.264, 16.953], [0.728, 9.786, 14.985], [5.817, 6.962, 24.51], [7.033, 6.872, 17.646], [8.629, -0.042, 24.56], [5.806, 5.394, 20.424], [3.049, 1.709, 22.748], [3.018, 3.326, 19.143], [4.311, -0.017, 20.755], [6.692, 1.662, 18.976], [0.569, 6.961, 24.505], [8.628, 3.459, 24.558], [4.521, 8.707, 24.135], [7.185, 6.959, 23.036], [8.736, 1.434, 14.376], [0.521, 5.214, 22.547], [2.861, 10.357, 19.239], [8.297, 1.709, 22.748], [4.327, 6.908, 20.742], [9.583, 0.018, 20.677], [8.072, 3.368, 19.159], [1.936, 3.459, 23.031], [5.551, 8.656, 20.429], [8.628, 6.958, 24.561], [5.817, -0.04, 24.509], [8.298, 5.21, 22.747], [1.682, 1.744, 19.014], [5.436, 1.626, 20.526], [8.299, 8.708, 22.748], [5.817, 3.46, 24.51], [4.521, 5.208, 24.136], [7.414, 5.264, 18.966], [4.49, 3.541, 20.435], [4.522, 1.707, 24.137], [8.174, 10.282, 19.125], [4.141, 8.779, 18.946], [0.522, 8.713, 22.548], [5.771, 5.213, 22.553], [9.406, 8.788, 18.856], [0.568, 3.46, 24.503], [3.376, 3.46, 24.558], [6.85, 7.011, 20.96], [1.574, 0.007, 20.871], [10.748, 1.717, 20.384], [1.726, 6.616, 20.83], [7.186, -0.042, 23.037], [6.89, 10.395, 20.826], [1.68, 3.666, 20.77], [4.225, 1.552, 18.7], [3.377, -0.042, 24.559], [3.053, 7.063, 19.162], [0.521, 1.714, 22.546], [3.05, 8.709, 22.744], [8.934, 3.825, 15.212], [9.773, 5.208, 24.133], [7.185, 3.459, 23.036], [5.77, 1.714, 22.552], [8.938, 2.022, 16.443], [0.326, 1.565, 16.349], [3.376, 6.958, 24.558], [10.605, 8.718, 20.4], [3.049, 5.209, 22.746], [9.702, 3.715, 20.435], [1.7, 0.479, 15.702], [4.598, 3.714, 17.485], [3.346, 7.014, 16.877], [7.591, 8.197, 16.08], [7.246, 3.07, 17.192], [7.849, 0.686, 13.209], [10.734, 5.377, 20.465], [9.747, 4.82, 16.262], [5.38, 9.436, 16.465], [5.792, 6.092, 16.208], [8.888, 10.191, 12.176], [5.17, 6.227, 18.543], [5.645, 4.043, 12.888], [6.846, 9.673, 15.933], [4.267, 5.659, 16.851], [2.175, 4.098, 14.598], [0.426, 5.594, 18.769], [3.54, 4.765, 15.328], [2.305, -0.168, 17.222], [3.327, 0.116, 14.795], [5.602, 2.309, 17.423], [0.886, 4.925, 15.406], [2.888, 5.149, 18.406], [5.456, 1.546, 16.036], [8.788, 6.104, 16.725], [9.687, 3.729, 17.578], [9.123, 7.5, 12.137], [6.813, 8.622, 18.78]]}, "run_times": ["melt and quench of 2 cells with the learned potential PET-MAD, 64 runs (173 atoms): 3,516 to 6,441 s each on 4 vCPUs (AMD EPYC).", "r²SCAN relaxation, 128 runs (173 atoms): 107 to 1,546 s each on 16 vCPUs (AMD EPYC, Intel Xeon).", "HSE06 single point, 4 runs (173 atoms): 647 to 3,188 s each on 16 vCPUs (AMD EPYC, Intel Xeon)."]}